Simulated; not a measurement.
{"formula": "Sr2Ti6O13", "space_group": "C2/m", "property": "dielectric response", "method": {"name": "r²SCAN+U (U = 1.4 eV on Ti) finite displacements for the vibrations and the Born charges, by forces and Berry phases, and HSE06 perturbation theory for the electronic permittivity, at 0 K, in its magnetic order and averaged over that order's domains", "program": "dft", "known_error": "In our tests of this method on magnetic insulators in which HSE06 gave a value, most of them with a U, the electronic permittivity was typically 5% from the measured one (12 crystals, whose mean errors reached 10%), and the static one typically 7% (15, many measured at room temperature, whose mean errors reached 21%)."}, "notes": ["The indices and the reflectance, at normal incidence, hold well below the gap and above the vibrations, and the polarisability is by Clausius and Mossotti's relation. A single permittivity is a mean over directions, and the single index and the reflectance follow from the mean electronic permittivity. The principal indices are listed lowest first, and the birefringence is their spread.", "Tensors have x along a and y in the plane of a and b, and a Born tensor is that of the atom at its site's listed position, with a row for each direction of the field. An element's sites are numbered in the structure's order.", "The listed frequencies are harmonic, at Γ and transverse, with each degenerate set given once. Stability away from Γ wasn't calculated.", "The remaining notes are on the crystal's structure and ground state.", "r²SCAN+U can choose the wrong magnetic order, or give one to a crystal that really has none.", "A U can give moments to a compound with one d electron that really has none, as it does the metal SrVO₃, and VO₂, whose ions really pair."], "caution": "Some of these results are doubtful; see the notes after them.", "values": {"static_permittivity": 39.7, "electronic_permittivity": 6.19, "ionic_permittivity": 33.5, "refractive_index": 2.49, "principal_refractive_indices": [2.125, 2.536, 2.762], "birefringence": 0.637, "reflectance_below_the_gap": 0.182, "electronic_polarisability_Å3_per_formula_unit": 39.4, "static_permittivity_tensor": [[31.9, 0, -3.2], [0, 39.4, 0], [-3.2, 0, 47.7]], "electronic_permittivity_tensor": [[5.43, 0, 0.96], [0, 7.63, 0], [0.96, 0, 5.51]], "born_charges_e": [{"site": "Sr", "mean": 2.9, "tensor": [[3.55, 0, 0], [0, 2.77, 0], [0.32, 0, 2.4]]}, {"site": "Ti1", "mean": 6.75, "tensor": [[6.11, 0, 0.04], [0, 8.47, 0], [0.8, 0, 5.66]]}, {"site": "Ti2", "mean": 4.69, "tensor": [[2.4, 0, 1.75], [0, 4.75, 0], [-0.13, 0, 6.93]]}, {"site": "Ti3", "mean": 2.49, "tensor": [[2.68, 0, -1.46], [0, 0.81, 0], [-1.48, 0, 3.98]]}, {"site": "O1", "mean": -3.82, "tensor": [[-6.47, 0, -2.53], [0, -1.98, 0], [-2.59, 0, -3.02]]}, {"site": "O2", "mean": -2.54, "tensor": [[-2.54, 0, -0.94], [0, -1.48, 0], [-0.93, 0, -3.61]]}, {"site": "O3", "mean": -2.55, "tensor": [[-2.07, 0, -0.51], [0, -1.04, 0], [0.4, 0, -4.55]]}, {"site": "O4", "mean": -2.96, "tensor": [[-3.93, 0, 2.97], [0, -1.46, 0], [1.39, 0, -3.5]]}, {"site": "O5", "mean": -2.11, "tensor": [[-0.3, 0, 0.16], [0, -3.96, 0], [0.84, 0, -2.06]]}, {"site": "O6", "mean": -2.53, "tensor": [[-1.17, 0, -0.6], [0, -4.0, 0], [0.19, 0, -2.41]]}, {"site": "O7", "mean": -2.23, "tensor": [[-1.49, 0, -0.14], [0, -3.87, 0], [-0.1, 0, -1.33]]}], "infrared_active_frequencies_cm-1": [62, 94, 122, 132, 134, 175, 197, 212, 232, 253, 258, 279, 292, 294, 299, 332, 362, 399, 418, 419, 437, 451, 480, 505, 544, 603, 637, 677, 718, 865], "permittivity_that_each_adds": [8.48, 3.34, 3.11, 0.42, 0.17, 2.02, 2.79, 0.65, 4.09, 0.26, 0.62, 0.75, 0.09, 0.06, 1.6, 0.36, 0.0, 0.58, 0.07, 0.79, 0.27, 0.22, 0.18, 0.33, 0.52, 0.93, 0.13, 0.25, 0.33, 0.03], "other_optical_frequencies_cm-1": [77, 83, 91, 141, 158, 169, 171, 188, 218, 233, 248, 263, 272, 285, 300, 312, 343, 376, 398, 422, 470, 477, 512, 534, 534, 539, 629, 645, 707, 769], "highest_polar_longitudinal_frequency_cm-1": 920}, "structure": {"cell": {"a": 14.824, "b": 3.894, "c": 9.111, "beta": 98.34}, "sites": [["Sr", "4i", 0.4514, 0, 0.2213], ["Ti", "4i", 0.1209, 0, 0.0982], ["Ti", "4i", 0.1644, 0, 0.4435], ["Ti", "4i", 0.2446, 0, 0.7745], ["O", "2a", 0, 0, 0], ["O", "4i", 0.0647, 0, 0.2996], ["O", "4i", 0.1249, 0, 0.6205], ["O", "4i", 0.1656, 0, 0.9153], ["O", "4i", 0.2362, 0, 0.2494], ["O", "4i", 0.3006, 0, 0.5692], ["O", "4i", 0.376, 0, 0.8862]], "relaxed_in": "r²SCAN+U (U = 1.4 eV on Ti)", "starting_structure": "a measured one from the Crystallography Open Database"}, "ground_state": {"method": "r²SCAN+U", "program": "dft", "energy_above_hull_meV_per_atom": 14, "magnetic_order": "antiferromagnetic"}, "notes_on_the_results": {"notes": ["Perturbation theory here doesn't take r²SCAN with spin, so the electronic permittivity is HSE06's, on the same structure. The field's k-mesh was a little too coarse. So HSE06's response is corrected by half of the change that PBEsol+U shows from that mesh to a converged one, since HSE06's electronic permittivity changed by about that share in our tests. Uncorrected, the mean electronic permittivity is 6.17.", "Of the 33.5 that the ions add to the mean permittivity, 8.48 comes from the vibration at 62 cm⁻¹ (kinetic energy 68% Sr, 21% O and 10% Ti), 4.09 from that at 232 cm⁻¹ (54% O and 43% Ti) and 3.34 from that at 94 cm⁻¹ (70% Sr, 16% Ti and 14% O). The polar vibrations' mean frequency, weighted by what each adds and taken over inverse squares, is 104 cm⁻¹.", "The lowest optical vibration's kinetic energy is 68% Sr, 21% O and 10% Ti, and the highest one's 86% O and 14% Ti.", "Where the gap without exact exchange is narrow or closed, as it is here, HSE06's electronic permittivity can be far off.", "Whether it has a gap depends on its magnetic state, since it is a metal in at least one other that was tried.", "The structure's symmetry forbids piezoelectricity.", "For comparison, the crystal was relaxed again and calculated wholly in PBEsol, with a U of 4 eV on Ti. Its volume there is 1.1% larger. That gives a mean electronic permittivity of 5.10 and a static one of 43.1, with the lowest vibration at 47 cm⁻¹. That relaxation, and any run in PBEsol with phonons or Berry phases, count in this record's times, but not in its values."]}, "run_times": {"this_property": ["r²SCAN+U finite-difference Γ-point phonons with their ground state (42 atoms, 48 k-points, spin-polarised): 4.2 h on 16 vCPUs (AMD EPYC).", "r²SCAN+U single point with Berry-phase polarisation, 64 runs (42 atoms, 100 k-points, spin-polarised): 6.2 to 13 min each on 16 vCPUs (AMD EPYC), summing to 11 h.", "HSE06 single point (42 atoms, 18 k-points, spin-polarised): 25 min on 16 vCPUs (Intel Xeon).", "HSE06 DFPT permittivity and Born charges with their ground state (42 atoms, 18 k-points, spin-polarised): 2.0 h on 32 vCPUs (AMD EPYC).", "PBEsol+U single point, 4 runs (42 atoms, spin-polarised): from 17 s (3×3×3 k-mesh) to 3.0 min (80 k-points) on 16 vCPUs, summing to 5.3 min.", "PBEsol+U search for the lowest filling of the orbitals (42 atoms, 8 k-points, spin-polarised, light settings): 50 s on 16 vCPUs (AMD EPYC).", "PBEsol+U single point with band energies, 4 runs (42 atoms, 80 k-points, spin-polarised): from 1.7 min (bands at 66 k-points) to 9.2 min (bands at 106 k-points) on 16 vCPUs (AMD EPYC), summing to 17 min.", "PBEsol+U DFPT permittivity and Born charges with their ground state (42 atoms, 18 k-points, spin-polarised): 11 min on 16 vCPUs (AMD EPYC).", "PBEsol+U DFPT permittivity and Born charges with their ground state (42 atoms, 48 k-points, 4×4×4 k-mesh for the field's response in a reduced basis, spin-polarised): 9.8 min on 32 vCPUs (AMD EPYC).", "PBEsol+U relaxation (42 atoms, 3×3×3 k-mesh, spin-polarised, 11 steps): 4.0 min on 16 vCPUs (AMD EPYC).", "PBEsol+U DFPT Γ-point phonons, permittivity and Born charges with their ground state (42 atoms, 48 k-points, 4×4×4 k-mesh for the field's response in a reduced basis, spin-polarised): 3.9 h on 32 vCPUs (Intel Xeon).", "Together these used 456 vCPU-hours."]}}